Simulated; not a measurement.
{"formula": "Se", "space_group": "P3_121", "property": "shifts of the vibrations at Γ with pressure", "method": {"name": "harmonic modes at Γ, from force constants by displacements in r²SCAN+rVV10, in cells with 2% less and more volume, with the shape and atoms relaxed", "program": "The DFT code, with our own scripts for the modes and their slopes", "known_error": "In our tests on 14 insulators without moments, half of 62 measured slopes, all under 10 cm⁻¹ per GPa, were met within 0.4, and nine in ten within 1.1."}, "notes": ["A Grüneisen parameter is −d ln ν/d ln V, and a slope is that times the frequency over the bulk modulus, both at zero pressure and 0 K.", "In our tests, two codes' Grüneisen parameters differed by up to 0.15 for lines above 170 cm⁻¹, and mostly by up to 0.4 for those from 90 to 150, and none under 90 was compared. For a line near 90 cm⁻¹ that pressure softens fast, they were −5.9 and −4.4.", "Polar modes are taken at their transverse frequencies."], "caution": "The crystal's structure or ground state is in some doubt; see the notes after the results.", "values": {"highest_mode_slope_cm-1_per_GPa": -10.8, "highest_mode_gruneisen_parameter": -0.71, "least_gruneisen_parameter_of_modes_from_50_cm-1": -0.71, "modes": [{"frequency_cm-1": 109, "symmetry": "A2", "allowed_in": "infrared", "gruneisen_parameter": 1.8, "slope_cm-1_per_GPa": 13.0}, {"frequency_cm-1": 144, "symmetry": "E", "allowed_in": "Raman and infrared", "gruneisen_parameter": 0.5, "slope_cm-1_per_GPa": 4.5}, {"frequency_cm-1": 222, "symmetry": "E", "allowed_in": "Raman and infrared", "gruneisen_parameter": -0.25, "slope_cm-1_per_GPa": -3.6, "kinetic_energy_and_motion": "stretches Se–Se"}, {"frequency_cm-1": 231, "symmetry": "A1", "allowed_in": "Raman", "gruneisen_parameter": -0.71, "slope_cm-1_per_GPa": -10.8, "kinetic_energy_and_motion": "stretches Se–Se"}], "bulk_modulus_GPa": 15, "percent_change_of_axes_for_1_percent_of_volume": {"a": 0.54, "c": -0.09}}, "measured": ["Measured: bulk modulus 8.3 GPa (298 K).", "Measured: bulk modulus 9.1 GPa (hexagonal, 298 K)."], "structure": {"cell": {"a": 4.299, "c": 5.036}, "sites": [["Se", "3a", 0.2282, 0, "1/3"]], "relaxed_in": "r²SCAN+rVV10", "starting_structure": "a measured one from the Crystallography Open Database"}, "ground_state": {"method": "r²SCAN+rVV10", "program": "dft", "energy_above_hull_meV_per_atom": 0, "magnetic_order": "none"}, "notes_on_the_results": {"notes": ["A separate calculation of its harmonic spectrum, by frozen waves, found no imaginary mode at its own wavevectors.", "The remaining notes are on the crystal's structure and ground state.", "At its size, the gap in r²SCAN+rVV10 is typically 20 to 40% too narrow, by our tests, and can be under half the real one."]}, "run_times": {"this_property": ["r²SCAN+rVV10 relaxation in a fixed cell, 5 runs (3 atoms, 486 k-points): from 7 s (1 step) to 15 s (3 steps) on 4 vCPUs (AMD EPYC), summing to 59 s.", "r²SCAN+rVV10 finite-difference Γ-point phonons with their ground state, 3 runs (3 atoms, 288 k-points): 10 to 12 s each on 16 vCPUs (AMD EPYC), summing to 34 s.", "Together these used 13 vCPU-minutes."]}}